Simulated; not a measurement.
{"formula": "RhZn2Al", "space_group": "I4/mmm", "property": "plasma frequency and Fermi velocity", "method": {"name": "r²SCAN", "program": "The DFT code and BoltzTraP2 26.3.1", "known_error": "In our tests on 28 metals, its plasma frequencies missed the measured ones by 13% in the median and were mostly too high, most of all in the magnets Fe and FeSn, at 1.7 and 2.6 times the measured."}, "notes": ["BoltzTraP2 interpolated the bands from 330 irreducible k-points. The sums over the Fermi surface are at 300 K, without spin–orbit coupling. The plasma frequency is Drude's, unscreened. All electrons are taken to have one mean free path λ, which isn't calculated. Correlations that make electrons heavier are left out."], "structure": {"cell": {"a": 3.64, "c": 8.186}, "sites": [["Rh", "2a", 0, 0, 0], ["Zn", "4d", 0, 0.5, 0.25], ["Al", "2b", 0, 0, 0.5]], "relaxed_in": "r²SCAN", "starting_structure": "a calculated one from the Alexandria database"}, "values": {"plasma_frequency_eV": 5.99, "rms_fermi_velocity_1e5_m_per_s": 9.21, "resistivity_times_mean_free_path_1e-16_ohm_m2": 13.0, "lowest_plasma_frequency_eV": 4.47, "highest_plasma_frequency_eV": 6.62, "resistivity_times_mean_free_path_along_best_axis_1e-16_ohm_m2": 11.0, "resistivity_times_mean_free_path_along_worst_axis_1e-16_ohm_m2": 19.8}, "ground_state": {"method": "r²SCAN", "program": "dft", "energy_above_hull_meV_per_atom": 52, "magnetic_order": "none"}, "notes_on_the_results": {"notes": ["The plasma frequency is 6.62 eV in the ab plane and 4.47 along c, with a root mean square of 5.99. On their own k-mesh, these sums have 0.22 states per eV and atom at the Fermi level.", "The resistivity times λ is 11.0 × 10⁻¹⁶ Ω m² in the ab plane and 19.8 along c, with a harmonic mean of 13.0."]}, "run_times": {"this_property": ["r²SCAN single point with band energies, 3 runs (4 atoms, 864 k-points): from 9 s (bands at 153 k-points) to 12 s (bands at 330 k-points) on 4 vCPUs (AMD EPYC), summing to 32 s.", "BoltzTraP2, band interpolation and Boltzmann transport, 2 runs (4 atoms, 3 bands): 6 s (153 irreducible k-points) and 6 s (330 irreducible k-points) on 4 vCPUs (AMD EPYC).", "Together these used 2.9 vCPU-minutes."]}}